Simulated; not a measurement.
{"formula": "YAu8In2", "space_group": "C2/m", "property": "relaxed structure and formation energy", "method": {"name": "r²SCAN", "program": "dft", "known_error": "On alloys and other crystals with few anions or none in our tests, it missed measured formation enthalpies by 0.05 eV per atom and volumes by 1.5% on average. Its competing phases and elements may have used any of our builds. Put on one zero, their energies agreed within 0.13 meV per atom in nine of ten, but about one magnetic run in fifty ended in another state."}, "notes": ["A learned potential took the relaxation's first steps, and DFT finished it. No distortion of lower symmetry was looked for, except any that an order of spins or orbitals brings, so the crystal may be unstable against one.", "The values with spin–orbit coupling rest on a further run, with no atom moved. All the others leave it out.", "The hull is built from a list of measured and predicted phases of these elements, in the same method. Most of those were relaxed by a learned potential and then loosely by DFT, which in a few left the potential's cell as it was.", "In our tests the cohesive energies of 22 transition metals missed by 0.4 eV per atom on average, and a compound carries its elements' errors in proportion.", "The states at the Fermi level are averaged over about 0.1 eV.", "A label such as Au1 counts that element's sites, in the structure's order.", "The formation energy is relative to hcp Y (ferromagnetic in r²SCAN, unlike the real metal; the moments lower that metal by about 40 meV per Y atom), fcc Au and tetragonal In.", "Our list of phases has no other structure of this formula, so none was compared."], "structure": {"cell": {"a": 13.606, "b": 4.721, "c": 8.068, "beta": 123.94}, "sites": [["Y", "2a", 0, 0, 0], ["Au", "4i", 0.0754, 0, 0.7174], ["Au", "4i", 0.1813, 0, 0.4708], ["Au", "4i", 0.3288, 0, 0.9324], ["Au", "4i", 0.4503, 0, 0.7137], ["In", "4i", 0.3105, 0, 0.2794]], "relaxed_in": "r²SCAN", "before_relaxation": {"source": "a calculated one from the Alexandria database", "space_group": "C2/m", "cell": {"a": 13.88, "b": 4.741, "c": 8.132, "beta": 124.23}, "sites": [["Y", "2a", 0, 0, 0], ["Au", "4i", 0.0747, 0, 0.7193], ["Au", "4i", 0.1819, 0, 0.4764], ["Au", "4i", 0.33, 0, 0.9372], ["Au", "4i", 0.4471, 0, 0.7141], ["In", "4i", 0.3074, 0, 0.277]]}}, "values": {"formation_energy_eV_per_atom": -0.348, "energy_above_hull_meV_per_atom": 39, "cohesive_energy_eV_per_atom": 3.65, "band_gap_eV": 0.0, "states_at_fermi_level_per_eV_per_atom": 0.3, "unenhanced_sommerfeld_coefficient_mJ_per_K2_per_mol_of_atoms": 0.72, "density_g_per_cm3": 14.63, "volume_Å3_per_atom": 19.54, "magnetic_order": "none", "formation_energy_with_spin_orbit_eV_per_atom": -0.351, "band_gap_with_spin_orbit_eV": 0.0, "states_at_fermi_level_with_spin_orbit_per_eV_per_atom": 0.31, "dimensions_of_bonding": 3, "is_polar": false, "nearest_neighbours_Å": {"Au–Au": 2.76, "Au–In": 2.82, "Y–Au": 2.98}, "neighbours": {"Y": "12 Au at 2.98 to 3.17 Å and 2 In at 3.51 Å", "Au1": "2 In at 2.82 Å, 8 Au at 2.87 to 3.34 Å and 1 Y at 2.98 Å", "Au2": "8 Au at 2.83 to 3.09 Å, 3 In (1 at 2.92 and 2 at 3.07 Å) and 1 Y at 3.17 Å [anticuboctahedron]", "Au3": "6 Au at 2.76 to 3.34 Å, 3 In (2 at 2.91 and 1 at 2.95 Å) and 2 Y at 3.14 Å", "Au4": "7 Au at 2.76 to 3.04 Å, 2 In at 2.91 and 3.22 Å and 2 Y at 3.10 Å", "In": "10 Au at 2.82 to 3.22 Å and 1 Y at 3.51 Å"}, "lowest_mixture_of_other_formulas": [{"formula": "YAu6", "space_group": "P4_2/ncm", "share_of_atoms": 0.636, "formation_energy_eV_per_atom": -0.448, "structure_is_by_analogy": true}, {"formula": "AuIn", "space_group": "Cmcm", "share_of_atoms": 0.364, "formation_energy_eV_per_atom": -0.28, "structure_is_from": "our own calculations"}], "energy_above_that_mixture_meV_per_atom": 39}, "notes_on_the_results": {"notes": ["No lower state came from starting with parallel spins."]}, "run_times": {"relaxation_and_ground_state": ["The learned potential PET-MAD, first guess at the structure, which DFT may not use (11 atoms): 10 s on 4 vCPUs (AMD EPYC).", "r²SCAN single point, 2 runs (11 atoms): 8 s (45 k-points, spin-polarised) and 10 s (192 k-points, light settings) on 4 vCPUs (AMD EPYC).", "r²SCAN single point, 3 runs (11 atoms): from 12 s to 15 s (both of those: 192 k-points, spin-polarised, light settings) on 16 vCPUs (Intel Xeon), summing to 41 s.", "r²SCAN relaxation (11 atoms, 192 k-points, 7 steps): 11 s on 16 vCPUs (AMD EPYC).", "r²SCAN single point with band energies (11 atoms, 225 k-points, bands at 298 k-points): 32 s on 16 vCPUs (Intel Xeon).", "r²SCAN single point with density of states (11 atoms, 108 k-points, 864-point k-mesh for the density of states): 15 s on 16 vCPUs (Intel Xeon).", "r²SCAN+SOC single point with density of states (11 atoms, 108 k-points, 864-point k-mesh for the density of states): 90 s on 16 vCPUs (Intel Xeon).", "Together these used 52 vCPU-minutes."]}}